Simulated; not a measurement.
{"formula": "Ti2VO6", "space_group": "P4_2/mnm", "property": "surface energy and band edges", "of": {"face": "(1 0 1)", "terminations": ["O, with V at 0.12 Å beneath it as cut", "O, with Ti at 0.14 Å, O at 0.27 Å, O at 1.38 Å and Ti at 1.51 Å beneath it as cut"]}, "method": {"name": "r²SCAN+U (U = 1.4 eV on Ti and 1 eV on V) on a slab", "program": "dft", "known_error": "Magnets with a gap are untested, and on ten faces of other crystals ionisation energies were on average 0.8 eV too low in r²SCAN and 0.4 eV off in HSE06, and up to 1.7 and 1.1 too low. No slab in those tests had a U."}, "notes": ["The slab was started in the crystal's magnetic order, and no other was tried at the face.", "The band edges are the crystal's own, and leave out the face's states in the gap, which either side may hold.", "The moments are sizes, for each element's outermost atoms, however deep those lie. Each is within a sphere whose radius is about 0.4 of its atom's shortest bond, so a change in that bond at the face changes the value by that alone.", "The cut breaks 8.8 Ti–O (1.93 to 1.96 Å) and 8.8 V–O (1.91 to 1.95 Å) bonds per nm², for the two new faces together.", "The slab's two sides differ, so its energy and stress are their means, and any pair of numbers is in the order of the terminations.", "The slab is bare and stoichiometric. A learned potential (PET-OMat) chose its cut and starting positions, from which r²SCAN+U relaxed it, with its middle held. A reconstruction may have been missed.", "The remaining notes are on the crystal's structure and ground state.", "r²SCAN+U can choose the wrong magnetic order, or give one to a crystal that really has none.", "A U can give moments to a compound with one d electron that really has none, as it does the metal SrVO₃, and VO₂, whose ions really pair."], "caution": "Some of these results are doubtful; see the notes after them.", "values": {"mean_surface_energy_J_per_m2": 1.12, "ionisation_energy_eV": [6.38, 6.76], "electron_affinity_eV": [5.1, 5.48], "filled_surface_states_above_valence_top_eV": 0.31, "mean_tensile_surface_stress_averaged_over_directions_N_per_m": -1.7, "outer_atoms_move_out_from_slab_middle_A": [{"O": 0.11}, {"O": 0.08}], "moment_within_spheres_of_topmost_atoms_μB": [{"V": 0.69}, {"V": 0.74}], "their_moment_within_spheres_in_the_crystal_μB": [{"V": 0.81}, {"V": 0.81}]}, "structure": {"cell": {"a": 4.549, "c": 8.904}, "sites": [["Ti", "4e", 0, 0, 0.3308], ["V", "2a", 0, 0, 0], ["O", "4f", 0.2968, 0.2968, 0], ["O", "8j", 0.3043, 0.3043, 0.3332]], "relaxed_in": "r²SCAN+U (U = 1.4 eV on Ti and 1 eV on V)", "starting_structure": "a calculated one from the Alexandria database", "slab": {"atoms": 180, "thickness_A": 20.3, "surface_cell": {"a": 9.1, "b": 10.0, "gamma": 90.0}}}, "ground_state": {"method": "r²SCAN+U", "program": "dft", "energy_above_hull_meV_per_atom": 21, "magnetic_order": "antiferromagnetic"}, "notes_on_the_results": {"notes": ["Those differ slightly, which adds to the error of any difference between the runs, and can by itself fail a check.", "A calculation of the band edges in HSE06 failed.", "In the slab's middle, the orbitals that have a U started from the crystal's own filling. Near its faces they went on from a thinner slab's, which had started from that too. The free atoms were slightly shaken. Some or all of the outer V ions ended in another filling than the crystal's. The outer ions' other fillings weren't searched, and one may lie lower.", "Another cut of this face gives 1.15 J/m²."]}, "run_times": {"this_property": ["The learned potential PET-OMat, first guess at the structure, which DFT may not use (36 atoms): 13 s on 4 vCPUs (AMD EPYC).", "The learned potential PET-OMat, screening and relaxations of candidate slabs, 5 runs: from 10 s (at most 96 atoms) to 9.2 min (at most 200 atoms, 8 faces) on 16 vCPUs, summing to 16 min.", "r²SCAN+U relaxation in a fixed cell, 12 runs (spin-polarised): from 2.3 min (36 atoms, 108 k-points, 8 steps) to 26 min (108 atoms, 15 k-points, cell with vacuum, 10 steps) on 16 vCPUs, summing to 91 min.", "r²SCAN+U relaxation in a fixed cell, 2 runs (spin-polarised, cell with vacuum): 20 min (216 atoms, 6 k-points, 11 steps) and 38 min (180 atoms, 9 k-points, 9 steps) on 32 vCPUs (Intel Xeon).", "r²SCAN+U single point, 18 runs (spin-polarised): from 14 s (36 atoms, 48 k-points) to 29 min (216 atoms, 12 k-points, cell with vacuum) on 16 vCPUs, summing to 84 min.", "r²SCAN+U single point with band energies, 5 runs (spin-polarised): from 33 s (36 atoms, 45 k-points, bands at 1 k-point) to 49 min (216 atoms, 12 k-points, bands at 17 k-points, cell with vacuum) on 16 vCPUs, summing to 92 min.", "HSE06 single point with band energies (36 atoms, 45 k-points, bands at 8 k-points, spin-polarised): 3.6 min on 32 vCPUs (AMD EPYC).", "HSE06 single point, with its SCF unconverged (144 atoms, 4 k-points, spin-polarised, cell with vacuum): 73 min on 32 vCPUs (Intel Xeon).", "HSE06 single point, out of memory (144 atoms, 4 k-points, spin-polarised, cell with vacuum): 1.9 min on 16 vCPUs (Intel Xeon).", "HSE06 single point, unfinished (72 atoms, 8 k-points, spin-polarised, cell with vacuum): 20 h on 16 vCPUs (Intel Xeon).", "HSE06 single point, unfinished, 2 runs (108 atoms, 4 k-points, spin-polarised, cell with vacuum): 5.0 to 7.5 h each on 32 vCPUs (Intel Xeon).", "r²SCAN+U single point (180 atoms, 9 k-points, spin-polarised, cell with vacuum): 1.9 h on 32 vCPUs (Intel Xeon).", "Together these used 927 vCPU-hours.", "These runs were for 4 cuts of its faces together."]}}